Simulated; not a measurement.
{"formula": "Ca3Ag4Ge4", "space_group": "Immm", "property": "Bader charges", "method": {"name": "r²SCAN, with Bader's analysis of the density", "program": "our DFT code", "known_error": "In our tests on over 100 crystals, our DFT code's and VASP's mean charges of an element differed by 0.01 e in the median, and by about 0.3 e at most, in perchlorates, where our DFT code's match a calculation with all the electrons."}, "notes": ["Sites are numbered by element in the order of the structure's list, and are given only where an element's atoms differ by 0.05 e or more.", "A Bader charge is not an oxidation state: in a salt it's usually smaller, and in an alloy it also counts how the atoms share the space.", "Our own script averages the atoms' charges, and gives any maximum of the density on a bond between two like atoms of a non-metal or metalloid to those atoms.", "Electrons between the atoms, as in an electride, count as an atom's unless the density has a maximum there."], "structure": {"cell": {"a": 4.391, "b": 7.219, "c": 14.538}, "sites": [["Ca", "2a", 0, 0, 0], ["Ca", "4j", 0.5, 0, 0.3742], ["Ag", "8l", 0, 0.3047, 0.33], ["Ge", "4h", 0, 0.1744, 0.5], ["Ge", "4i", 0, 0, 0.2202]], "relaxed_in": "r²SCAN", "starting_structure": "a calculated one from the Alexandria database"}, "values": {"mean_charges_e": {"Ca": 1.4, "Ag": -0.36, "Ge": -0.69}, "charges_of_unlike_sites_e": {"Ge1": -0.94, "Ge2": -0.45}, "mean_basin_volumes_Å3": {"Ca": 14.2, "Ag": 21.9, "Ge": 25.1}}, "ground_state": {"method": "r²SCAN", "program": "our DFT code", "energy_above_hull_meV_per_atom": 37, "magnetic_order": "none"}, "run_times": {"this_property": ["Our DFT code, r²SCAN single point with Bader charges (11 atoms, 432 k-points): 14 s on 16 vCPUs (AMD EPYC)."]}}